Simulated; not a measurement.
{"formula": "Mn3(SeO3)3·H2O", "space_group": "P-1", "property": "altermagnetism and spin splitting", "method": {"name": "r²SCAN+U (U = 1.7 eV on Mn)", "program": "dft", "known_error": "Its classing of a given order agreed with a second analysis for all 137 antiferromagnets in our tests, so it is as sure as the calculated order and structure."}, "notes": ["These values belong to the calculated collinear order, which may well not be the real one, and another order would have others.", "The remaining notes are on the crystal's structure and ground state.", "In our tests on oxides of divalent Mn or Ni, the gap in r²SCAN with a U was mostly too narrow, by up to 1.8 eV.", "r²SCAN+U can choose the wrong magnetic order, or give one to a crystal that really has none."], "structure": {"cell": {"a": 8.317, "b": 8.334, "c": 9.012, "alpha": 65.57, "beta": 68.66, "gamma": 68}, "sites": [["Mn", "1a", 0, 0, 0], ["Mn", "1h", 0.5, 0.5, 0.5], ["Mn", "2i", 0.0358, 0.6569, 0.7984], ["Mn", "2i", 0.1705, 0.304, 0.578], ["H", "2i", 0.1364, 0.9687, 0.2959], ["H", "2i", 0.1946, 0.0465, 0.396], ["Se", "2i", 0.2115, 0.5744, 0.2182], ["Se", "2i", 0.3312, 0.8367, 0.6891], ["Se", "2i", 0.3364, 0.2184, 0.8984], ["O", "2i", 0.0574, 0.4449, 0.3353], ["O", "2i", 0.0662, 0.7767, 0.2387], ["O", "2i", 0.1457, 0.8185, 0.8559], ["O", "2i", 0.1525, 0.0779, 0.2959], ["O", "2i", 0.1551, 0.3856, 0.9584], ["O", "2i", 0.2518, 0.0457, 0.946], ["O", "2i", 0.2675, 0.0474, 0.5513], ["O", "2i", 0.2939, 0.7028, 0.6097], ["O", "2i", 0.3195, 0.497, 0.3717], ["O", "2i", 0.3579, 0.3053, 0.6844]], "relaxed_in": "r²SCAN+U (U = 1.7 eV on Mn)", "starting_structure": "a measured one from the Crystallography Open Database"}, "values": {"is_altermagnet": false, "largest_spin_moment_within_a_sphere_μB": 4.27}, "measured": ["Measured: ordered moment 4.2 μB (triclinic selenite hydrate, for Mn, 2 K, neutron powder diffraction).", "Measured: ordered moment 4.3 μB (triclinic selenite hydrate, for Mn, 2 K, neutron powder diffraction)."], "ground_state": {"method": "r²SCAN+U", "program": "dft", "energy_above_hull_meV_per_atom": 0, "magnetic_order": "antiferromagnetic"}, "notes_on_the_results": {"notes": ["In the calculated order, spins are opposed in all of the Mn2–Mn4 pairs at 3.42 Å and in none of the Mn3–Mn3 pairs at 3.48 Å. An element's sites are numbered as they come in the structure. The real crystal's pattern can be another.", "It isn't an altermagnet, since a translation takes one spin's atoms to the other's, which makes the two spins' bands the same at every k-point. None of the orders that were searched is one."]}}